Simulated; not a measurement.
{"formula": "LaAg2SbSe4", "space_group": "Imma", "property": "electric field gradients and quadrupole couplings", "method": {"name": "r²SCAN+rVV10", "program": "dft", "known_error": "In our tests on 74 crystals, 83 quadrupole couplings of various elements lay typically 10% from the measured ones, and within 25% four times in five, though small ones can be far off."}, "notes": ["The gradients are for atoms at rest. Vzz is the tensor's principal value of largest size. A coupling is the size of eQVzz/h, for the isotope's tabulated quadrupole moment Q (Stone, IAEA, INDC(NDS)-0833, 2021). A site's number counts its element's sites in the structure's order.", "Spin–orbit coupling is left out, which can move the gradients at and beside Sb. In our tests it moved some heavy elements' by next to nothing, and Bi's in Bi₂Se₃ by over half.", "The remaining notes are on the crystal's structure and ground state.", "r²SCAN+rVV10 puts Cu's and Ag's filled d levels too high, so such a compound's gap is typically 0.6 to 1.1 eV too narrow, and can close."], "structure": {"cell": {"a": 8.038, "b": 8.46, "c": 11.693}, "sites": [["Ag", "4a", 0, 0, 0], ["Ag", "4c", 0.25, 0.25, 0.25], ["La", "4b", 0, 0, 0.5], ["Sb", "4d", 0.25, 0.25, 0.75], ["Se", "8h", 0, 0.001, 0.7564], ["Se", "8i", 0.2398, 0.25, 0.9978]], "relaxed_in": "r²SCAN+rVV10", "starting_structure": "a calculated one from the Alexandria database"}, "values": {"sites": {"Ag1": {"Vzz_1e21_V_per_m2": 0.95, "asymmetry": 0.75}, "Ag2": {"Vzz_1e21_V_per_m2": -0.88, "asymmetry": 0.3}, "La": {"Vzz_1e21_V_per_m2": -2.46, "asymmetry": 0.48, "isotope": "139La", "quadrupole_coupling_size_MHz": 12.3, "highest_NQR_line_MHz": 2.57}, "Sb": {"Vzz_1e21_V_per_m2": -1.7, "asymmetry": 0.13, "Vzz_axis": "at 58° to its shortest bond (to Se)", "isotope": "121Sb", "quadrupole_coupling_size_MHz": 22.4, "highest_NQR_line_MHz": 6.69}, "Se1": {"Vzz_1e21_V_per_m2": -19.8, "asymmetry": 0.32}, "Se2": {"Vzz_1e21_V_per_m2": 19.2, "asymmetry": 0.09}}}, "ground_state": {"method": "r²SCAN+rVV10", "program": "dft", "energy_above_hull_meV_per_atom": 75, "magnetic_order": "none"}, "notes_on_the_results": {"notes": ["Among the atoms of Sb, Vzz lies along 2 different directions.", "By Löwdin's projections, Sb's p orbital along the axis of Vzz holds 0.81 electrons, and the two across it 0.80 each on average. These counts move charge from anions to cations, so they compare only between sites with like neighbours, and to about 0.03 electron. In our tests an imbalance of under 0.2 electron followed the gradient poorly."]}, "run_times": {"this_property": ["r²SCAN+rVV10 single point with electric field gradients (16 atoms, 5×5×5 k-mesh): 14 s on 16 vCPUs (AMD EPYC).", "r²SCAN+rVV10 single point (16 atoms, 5×5×5 k-mesh): 20 s on 16 vCPUs (AMD EPYC).", "Together these used 9.1 vCPU-minutes."]}}